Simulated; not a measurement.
{"formula": "TlCuSc2S4", "space_group": "Cmcm", "property": "orbital make-up of the electronic states", "method": {"name": "r²SCAN, with Löwdin's projections of the states", "program": "our DFT code", "known_error": "In our tests on 61 crystals, our DFT code and VASP agreed within 0.05 eV on a centre and 1 point on a share nine times in ten, but another choice of orbitals often changes a share by 10 to 60% of itself, and typically moves a centre by 0.1 eV, or by 0.3 for an early metal's d and 0.7 for a metal's p."}, "notes": ["Our DFT code projects the states on free atoms' orbitals, made orthogonal by Löwdin's method, and our own script averages over energy, so counts and shares are approximate.", "A shell's centre is the mean energy of the middle 80% of its filled states, over all its element's atoms, and its marks are the means around their 10% and 90% points. Its count includes its share of the bonds, so a formally empty shell has one too.", "Energies are from the valence-band top, and states are counted down to −12 eV, or −17 for Tl 6s, Tl 6p, Sc 3d and S 3p. A shell may have gaps between its marks, so its centre is a mean and needn't be a level. Weight in a distant band can pull a mark far out, and the centre too.", "The shares of the highest filled and the lowest empty state are means over any states that are degenerate with them. Those within 0.3 eV can differ, since a flatter band nearby can outweigh that state.", "The rest of the states lies in shells that aren't named, such as most elements' outer s, or in no orbital, as between the atoms. Most metals' empty p shells aren't projected on, so their neighbours' counts and shares take in part of that weight.", "The d shell of Sc is wide enough to take in part of the neighbours' states, so its weight in the filled states can be too high.", "These states are calculated without spin–orbit coupling, which would split Tl 6p.", "The remaining notes are on the crystal's structure and ground state.", "r²SCAN puts Cu's and Ag's filled d levels too high, so such a compound's gap is typically 0.6 to 1.1 eV too narrow, and can close."], "structure": {"cell": {"a": 3.776, "b": 13.07, "c": 13.286}, "sites": [["Tl", "4c", 0, 0.1105, 0.25], ["Cu", "4c", 0, 0.8305, 0.25], ["Sc", "8f", 0, 0.3675, 0.0638], ["S", "4a", 0, 0, 0], ["S", "4c", 0, 0.4289, 0.25], ["S", "8f", 0, 0.2589, 0.6032]], "relaxed_in": "r²SCAN", "starting_structure": "a calculated one from the Alexandria database"}, "values": {"filled_shells": {"Tl 6s": {"electrons_per_atom": 1.9, "centre_eV": -4.58, "lower_mark_eV": -6.7, "upper_mark_eV": -1.6}, "Tl 6p": {"electrons_per_atom": 1.0, "centre_eV": null, "lower_mark_eV": null, "upper_mark_eV": -2.0}, "Cu 3d": {"electrons_per_atom": 9.7, "centre_eV": -2.53, "lower_mark_eV": -4.4, "upper_mark_eV": -1.1}, "Sc 3d": {"electrons_per_atom": 1.6, "centre_eV": null, "lower_mark_eV": null, "upper_mark_eV": -1.4}, "S 3p": {"electrons_per_atom": 4.8, "centre_eV": -3.54, "lower_mark_eV": -5.5, "upper_mark_eV": -1.4}}, "shares_within_0.3_eV_of_the_valence_band_top_percent": {"S 3p": 51, "Cu 3d": 27, "Tl 6s": 9, "Sc 3d": 8, "Tl 6p": 1, "the rest": 4}, "shares_within_0.3_eV_of_the_conduction_band_bottom_percent": {"Sc 3d": 81, "S 3p": 10, "Tl 6p": 1, "Cu 3d": 1, "the rest": 6}, "shares_of_the_highest_filled_state_percent": {"S 3p": 52, "Cu 3d": 24, "Tl 6s": 11, "Sc 3d": 8, "the rest": 4}, "shares_of_the_lowest_empty_state_percent": {"Sc 3d": 82, "S 3p": 6, "Tl 6p": 5, "the rest": 7}}, "ground_state": {"method": "r²SCAN", "program": "our DFT code", "energy_above_hull_meV_per_atom": 24, "magnetic_order": "none"}, "notes_on_the_results": {"notes": ["Part of Tl 6p lies far down, among the s bands, which pull its lower mark down to −13.6 eV, and can pull its centre too, which comes out at −6.06 eV, so neither is given as a value.", "Part of Sc 3d lies far down, among the s bands, which pull its lower mark down to −10.0 eV, and can pull its centre too, which comes out at −3.64 eV, so neither is given as a value."]}, "run_times": {"this_property": ["Our DFT code, r²SCAN single point with density of states (16 atoms, 192 k-points, 1,125-point k-mesh for the density of states): 74 s on 16 vCPUs (Intel Xeon)."]}}